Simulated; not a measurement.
{"formula": "KNaCuSi4O10", "space_group": "P-1", "property": "a calculation that gave no result", "of": {"calculation": "magnetocrystalline anisotropy", "settings": {"functional": "r2SCAN", "self-consistent": false}}, "method": {"name": "magnetocrystalline anisotropy, for the crystal as relaxed in r²SCAN+U (U = 3 eV on Cu)", "program": "dft"}, "notes": ["The remaining notes are on the crystal's structure and ground state.", "In our tests on ten oxides and oxychlorides of divalent Cu, the gap in r²SCAN with a U missed measured ones by 0.4 eV on average, and was from 1.0 too narrow to 0.4 too wide.", "r²SCAN+U can choose the wrong magnetic order, or give one to a crystal that really has none."], "caution": "The crystal's structure or ground state is in some doubt; see the notes after the results.", "structure": {"cell": {"a": 6.98, "b": 7.96, "c": 9.772, "alpha": 105.39, "beta": 99.19, "gamma": 114.21}, "sites": [["K", "2i", 0.1761, 0.2946, 0.4974], ["Na", "2i", 0.1629, 0.6251, 0.908], ["Cu", "2i", 0.3353, 0.3743, 0.0869], ["Si", "2i", 0.0623, 0.8542, 0.2229], ["Si", "2i", 0.3072, 0.6748, 0.3592], ["Si", "2i", 0.3483, 0.1153, 0.778], ["Si", "2i", 0.4615, 0.7843, 0.7121], ["O", "2i", 0.0546, 0.3039, 0.942], ["O", "2i", 0.0947, 0.0658, 0.7066], ["O", "2i", 0.1285, 0.7569, 0.339], ["O", "2i", 0.2116, 0.4559, 0.2447], ["O", "2i", 0.2804, 0.0551, 0.2441], ["O", "2i", 0.3323, 0.9036, 0.7777], ["O", "2i", 0.3579, 0.6835, 0.5303], ["O", "2i", 0.4199, 0.6072, 0.7691], ["O", "2i", 0.4621, 0.1649, 0.6501], ["O", "2i", 0.4699, 0.292, 0.9348]], "relaxed_in": "r²SCAN+U (U = 3 eV on Cu)", "starting_structure": "a measured one from the Crystallography Open Database"}, "ground_state": {"method": "r²SCAN+U", "program": "dft", "energy_above_hull_meV_per_atom": 0, "magnetic_order": "ferromagnetic", "kind_of_order_is_decided_in_this_method": false}, "notes_on_the_results": {"notes": ["The anisotropy is not settled, since second variation couldn't be solved, and self-consistent runs alone aren't made for an order of so low a symmetry. The finest k-mesh has 24 points, with a smearing of 0.05 eV.", "The remaining notes are on the crystal's structure and ground state.", "The magnetic order is undecided, since the lowest states are too close to rank with confidence.", "The gap depends on the order: in r²SCAN+U and on the same k-points, another state, with opposed spins and no net moment, has a gap that is 0.05 eV wider."]}, "run_times": {"this_calculation": ["r²SCAN single point with force-theorem magnetic anisotropy, stopped by an error (34 atoms, 24 k-points, spin-polarised): 68 s on 16 vCPUs (AMD EPYC).", "r²SCAN single point (34 atoms, 24 k-points, spin-polarised): 38 s on 16 vCPUs (AMD EPYC).", "pymatgen, Ewald sums of magnetic dipoles: 1 s on 4 vCPUs (Intel Xeon).", "Together these used 28 vCPU-minutes."]}}